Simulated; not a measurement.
{"formula": "CaCoZn3", "space_group": "Cmcm", "property": "magnetic moments under pressure", "method": {"name": "r²SCAN, from cells of slightly less and more volume with the shape and atoms relaxed, at 0 K", "program": "dft", "known_error": "In our tests of r²SCAN on three strongly magnetic metals, the net moment's fall with pressure was within 12% of the measured one in two of them, but three times too small in YFe₂, and in 29 crystals whose d ln m/d ln V was 1 or more, another meta-GGA found no magnetic order in half, and typically differed by a factor of two in the rest."}, "notes": ["The remaining notes are on the crystal's structure and ground state.", "r²SCAN puts the magnetic metals Cr, Fe and Co too low in energy beside many of their compounds, so one that has been made can seem unstable, most of all where that element is among its competing phases.", "r²SCAN can give a metal moments that are too large, or that the real one lacks, and can choose the wrong order."], "caution": "The crystal's structure or ground state is in some doubt; see the notes after the results.", "values": {"log_moment_slope_with_log_volume": 0.5, "hydrostatic_bulk_modulus_GPa": 67.2}, "structure": {"cell": {"a": 5.924, "b": 11.663, "c": 4.907}, "sites": [["Ca", "4c", 0, 0.3916, 0.25], ["Co", "4a", 0, 0, 0], ["Zn", "4c", 0, 0.8115, 0.25], ["Zn", "8g", 0.2218, 0.1448, 0.25]], "relaxed_in": "r²SCAN", "starting_structure": "a calculated one from the Alexandria database"}, "ground_state": {"method": "r²SCAN", "program": "dft", "energy_above_hull_meV_per_atom": 82, "magnetic_order": "antiferromagnetic", "kind_of_order_is_decided_in_this_method": false}, "notes_on_the_results": {"notes": ["With 2% less and more volume (steps of 0.02 in ln V), and the shape and atoms relaxed, in the same magnetic order, the pressure changes by +1.41 and −1.28 GPa, which is a bulk modulus of 67.2 GPa. Each 1% of volume changes a by 0.54%, b by 0.10% and c by 0.35%.", "The integral of the spin density's size, which is 0.41 μB per atom, changes by −1.03% when squeezed and by +0.98% when stretched, so d ln m/d ln V is 0.50.", "The remaining notes are on the crystal's structure and ground state.", "The magnetic order is undecided, since the lowest states are too close to rank with confidence."]}, "run_times": {"this_property": ["r²SCAN relaxation in a fixed cell, 6 runs (20 atoms, 252 k-points, spin-polarised): from 38 s (1 step) to 86 s (4 steps) on 16 vCPUs (Intel Xeon), summing to 6.2 min."]}}